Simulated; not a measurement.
{"formula": "Pd2RhSb", "space_group": "P4/mmm", "property": "orbital make-up of the electronic states", "method": {"name": "r²SCAN, with Löwdin's projections of the states", "program": "our DFT code", "known_error": "In our tests on 61 crystals, our DFT code and VASP agreed within 0.05 eV on a centre and 1 point on a share nine times in ten, but another choice of orbitals often changes a share by 10 to 60% of itself, and typically moves a centre by 0.1 eV, or by 0.3 for an early metal's d and 0.7 for a metal's p."}, "notes": ["Our DFT code projects the states on free atoms' orbitals, made orthogonal by Löwdin's method, and our own script averages over energy, so counts and shares are approximate.", "A shell's centre is the mean energy of the middle 80% of its filled states, over all its element's atoms, and its marks are the means around their 10% and 90% points. Its count includes its share of the bonds, so a formally empty shell has one too.", "Energies are from the Fermi level, and states are counted down to −12 eV, or −17 for Sb 5s and Sb 5p. A shell may have gaps between its marks, so its centre is a mean and needn't be a level. Weight in a distant band can pull a mark far out, and the centre too.", "Densities of states are of both spins, and are converged to about 5%, except beside narrow peaks and in dips. Those at the Fermi level are averaged over about 0.1 eV, so beside a steep edge they take in its tail.", "The rest of the states lies in shells that aren't named, such as most elements' outer s, or in no orbital, as between the atoms. Most metals' empty p shells aren't projected on, so their neighbours' counts and shares take in part of that weight.", "These states are calculated without spin–orbit coupling, which would split Sb 5p."], "structure": {"cell": {"a": 3.925, "c": 4.105}, "sites": [["Pd", "2e", 0, 0.5, 0.5], ["Rh", "1a", 0, 0, 0], ["Sb", "1c", 0.5, 0.5, 0]], "relaxed_in": "r²SCAN", "starting_structure": "a calculated one from the Alexandria database"}, "values": {"filled_shells": {"Pd 4d": {"electrons_per_atom": 9.3, "centre_eV": -3.15, "lower_mark_eV": -5.2, "upper_mark_eV": -1.2}, "Rh 4d": {"electrons_per_atom": 8.5, "centre_eV": -2.35, "lower_mark_eV": -5.0, "upper_mark_eV": -0.7}, "Sb 5s": {"electrons_per_atom": 1.6, "centre_eV": -10.27, "lower_mark_eV": -11.7, "upper_mark_eV": -2.2}, "Sb 5p": {"electrons_per_atom": 3.0, "centre_eV": -5.16, "lower_mark_eV": -6.7, "upper_mark_eV": -2.2}}, "states_at_the_fermi_level_per_eV_per_atom": 0.31, "mean_states_per_eV_per_atom_in_ranges_from_the_fermi_level": {"−1.5 to 0 eV": 1.04, "−0.3 to 0 eV": 0.46, "0 to 0.3 eV": 0.38, "0 to 1.5 eV": 0.52}, "shares_at_the_fermi_level_percent": {"Rh 4d": 45, "Pd 4d": 41, "Sb 5p": 9, "Sb 5s": 1, "the rest": 4}, "states_at_the_fermi_level_per_eV_per_atom_of_its_element": {"Pd 4d": 0.26, "Rh 4d": 0.56, "Sb 5s": 0.009, "Sb 5p": 0.11}}, "ground_state": {"method": "r²SCAN", "program": "our DFT code", "energy_above_hull_meV_per_atom": 75, "magnetic_order": "none"}, "notes_on_the_results": {"notes": ["Within 1.5 eV of the Fermi level the density of states, per eV and atom and averaged over about 0.1 eV, is highest (2.01) at −1.40 eV. Within 1.5 eV of the Fermi level it is lowest (0.31) at +0.05 eV."]}, "run_times": {"this_property": ["Our DFT code, r²SCAN single point with density of states (4 atoms, 9×9×9 k-mesh, 4,624-point k-mesh for the density of states): 22 s on 4 vCPUs (AMD EPYC)."]}}